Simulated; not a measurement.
{"formula": "Sc3Co8In", "space_group": "P3m1", "property": "plasma frequency and Fermi velocity", "method": {"name": "r²SCAN", "program": "The DFT code and BoltzTraP2 26.3.1", "known_error": "In our tests on 28 metals, its plasma frequencies missed the measured ones by 13% in the median and were mostly too high, most of all in the magnets Fe and FeSn, at 1.7 and 2.6 times the measured."}, "notes": ["BoltzTraP2 interpolated the bands from 348 irreducible k-points. The sums over the Fermi surface are at 300 K, without spin–orbit coupling. The plasma frequency is Drude's, unscreened. All electrons are taken to have one mean free path λ, which isn't calculated. Correlations that make electrons heavier are left out.", "These are the figures of the magnetic order that is given, and can change much with that order.", "The remaining notes are on the crystal's structure and ground state.", "r²SCAN puts the magnetic metals Cr, Fe and Co too low in energy beside many of their compounds, so one that has been made can seem unstable, most of all where that element is among its competing phases.", "r²SCAN can give a metal moments that are too large, or that the real one lacks, and can choose the wrong order."], "structure": {"cell": {"a": 4.852, "c": 8.108}, "sites": [["Sc", "1a", 0, 0, 0], ["Sc", "1a", 0, 0, 0.3788], ["Sc", "1b", "1/3", "2/3", 0.5133], ["Co", "1c", "2/3", "1/3", 0.4382], ["Co", "1c", "2/3", "1/3", 0.9458], ["Co", "3d", 0.4989, 0.5011, 0.1934], ["Co", "3d", 0.8341, 0.1659, 0.6901], ["In", "1b", "1/3", "2/3", 0.8814]], "relaxed_in": "r²SCAN", "starting_structure": "a calculated one from the Alexandria database"}, "values": {"plasma_frequency_eV": 3.21, "rms_fermi_velocity_1e5_m_per_s": 2.45, "resistivity_times_mean_free_path_1e-16_ohm_m2": 13.5, "lowest_plasma_frequency_eV": 3.04, "highest_plasma_frequency_eV": 3.29, "resistivity_times_mean_free_path_along_best_axis_1e-16_ohm_m2": 12.4, "resistivity_times_mean_free_path_along_worst_axis_1e-16_ohm_m2": 16.3, "spin_polarisation_of_current_percent": 28}, "ground_state": {"method": "r²SCAN", "program": "dft", "energy_above_hull_meV_per_atom": 3, "magnetic_order": "ferromagnetic"}, "notes_on_the_results": {"notes": ["The plasma frequency is 3.29 eV in the ab plane and 3.04 along c, with a root mean square of 3.21.", "The resistivity times λ is 12.4 × 10⁻¹⁶ Ω m² in the ab plane and 16.3 along c, with a harmonic mean of 13.5.", "The mean plasma frequency is 2.56 eV for the majority spin and 1.93 eV for the minority spin, which add in squares. In these sums the two spins have 0.28 and 0.62 states per eV and atom, with root-mean-square velocities of 3.52 and 1.77 × 10⁵ m/s. With one relaxation time, the current's spin polarisation is 28%, in favour of the majority spin."]}, "run_times": {"this_property": ["r²SCAN single point with band energies, 5 runs (12 atoms, 600 k-points, spin-polarised): from 31 s (bands at 54 k-points) to 1.9 min (bands at 320 k-points) on 16 vCPUs (AMD EPYC), summing to 5.8 min.", "BoltzTraP2, band interpolation and Boltzmann transport, 3 runs (12 atoms, 19 bands): from 5 s (161 irreducible k-points) to 7 s (348 irreducible k-points) on 4 vCPUs (AMD EPYC), summing to 18 s.", "Together these used 94 vCPU-minutes."]}}